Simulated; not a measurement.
{"formula": "C14H10N6", "space_group": "P-1", "property": "refractive index and optical absorption", "method": {"name": "r²SCAN+rVV10 by independent particles, moved to HSE06's gap, without excitons, local fields, phonons or spin–orbit coupling", "program": "dft", "known_error": "In our tests on three crystals of molecules or rare-gas atoms the refractive index was 6 to 9% too high, partly because their relaxed cells are denser than the measured ones."}, "notes": ["Local fields, which are strong in a molecule or a molecular ion, would lower the index most along its bonds, and can halve the birefringence.", "The onsets rest on HSE06's gap, which is too narrow in such crystals, and leave out excitons, which lower a real edge and so take back much of that error, or reverse it. In our two tests, that gap lay 0.3 and 0.4 eV above the measured edge of absorption.", "Coordinates of k are in the reciprocal axes of the conventional cell.", "The remaining notes are on the crystal's structure and ground state.", "In a crystal of molecules, the gap in r²SCAN+rVV10 was typically 35 to 45% narrower than by G₀W₀ in our tests."], "structure": {"cell": {"a": 7.92, "b": 8.294, "c": 10.046, "alpha": 94.03, "beta": 106.6, "gamma": 109.68}, "sites": [["C", "2i", 0.0304, 0.2489, 0.0576], ["C", "2i", 0.1169, 0.4032, 0.8707], ["C", "2i", 0.1367, 0.9924, 0.705], ["C", "2i", 0.1561, 0.39, 0.013], ["C", "2i", 0.162, 0.7741, 0.5295], ["C", "2i", 0.2383, 0.5419, 0.8332], ["C", "2i", 0.2501, 0.9111, 0.6456], ["C", "2i", 0.2701, 0.7021, 0.477], ["C", "2i", 0.3185, 0.5166, 0.111], ["C", "2i", 0.3947, 0.6631, 0.9394], ["C", "2i", 0.4164, 0.2947, 0.5152], ["C", "2i", 0.4442, 0.0964, 0.3411], ["C", "2i", 0.4464, 0.974, 0.7104], ["C", "2i", 0.4677, 0.7687, 0.5412], ["H", "2i", -0.0077, 0.3056, 0.7924], ["H", "2i", 0.0007, 0.9728, 0.6264], ["H", "2i", 0.0085, 0.723, 0.4814], ["H", "2i", 0.2035, 0.5942, 0.3883], ["H", "2i", 0.219, 0.1309, 0.7466], ["H", "2i", 0.2151, 0.5559, 0.7238], ["H", "2i", 0.2919, 0.0471, 0.2898], ["H", "2i", 0.356, 0.5072, 0.2221], ["H", "2i", 0.4931, 0.7744, 0.915], ["H", "2i", 0.4864, 0.9196, 0.1996], ["N", "2i", 0.0538, 0.2285, 0.1915], ["N", "2i", 0.0936, 0.9157, 0.8237], ["N", "2i", 0.1267, 0.879, 0.0332], ["N", "2i", 0.2039, 0.982, 0.9563], ["N", "2i", 0.3182, 0.34, 0.5614], ["N", "2i", 0.4355, 0.6508, 0.0759]], "relaxed_in": "r²SCAN+rVV10", "starting_structure": "a measured one from the Crystallography Open Database"}, "values": {"refractive_index_at_long_wavelengths": 1.84, "electronic_permittivity": 3.37, "refractive_index_at_589_nm": 1.89, "refractive_index_at_589_nm_by_polarisation": {"at 29° from b": 1.74, "at 46° from c": 1.93, "at 34° from a": 2.0}, "birefringence_at_long_wavelengths": 0.226, "birefringence_at_589_nm": 0.259, "abbe_number": 19, "onset_of_direct_absorption_at_1_per_μm_eV": 4.19, "onset_above_band_gap_eV": 0.07, "onset_of_direct_absorption_at_10_per_μm_eV": 4.44, "direct_absorption_at_589_nm_per_μm": 0, "efficiency_of_an_ideal_solar_cell_0.5_μm_thick_by_direct_absorption_percent": 0.0}, "ground_state": {"method": "r²SCAN+rVV10", "program": "dft", "energy_above_hull_meV_per_atom": 279, "magnetic_order": "none"}, "notes_on_the_results": {"notes": ["Every transition is moved up by 0.72 eV, which makes the least direct gap 4.19 eV, as in HSE06. The band gap in HSE06 is 4.12 eV, and without phonons nothing is absorbed between the two.", "The transition across r²SCAN+rVV10's least direct gap, at a point near k = (−0.45, 0.13, 0.24), is weak: its Kane energy 2|p|²/m is 0.09 eV, as a mean over polarisations. The first transition at that point whose mean Kane energy is 1 eV or more lies 0.31 eV higher.", "Some polarisation reaches 1 per μm at 4.19 eV, and at 4.38 eV all of them do, a spread of 0.19 eV. The first polarisation lies at 29° from c and the last at 26° from b, 81° apart.", "Up to 11 eV, the mean ε₂, smoothed by 0.1 eV, has peaks of 6.2 at 5.2 eV and 1.7 at 8.8 eV.", "The remaining notes are on the crystal's structure and ground state.", "Its volume ends 7% smaller than in the measured structure from which it began. The calculation leaves out thermal and zero-point expansion."]}, "run_times": {"this_property": ["HSE06 single point with band energies (60 atoms, 12 k-points, bands at 9 k-points): 68 s on 16 vCPUs (Intel Xeon).", "r²SCAN+rVV10 single point with independent-particle optics (60 atoms, 36 k-points, 239 bands, k·p interpolation between the k-points): 41 s on 16 vCPUs (AMD EPYC).", "r²SCAN+rVV10 single point with independent-particle optics (60 atoms, 36 k-points, 1 k-point for the optics, 84 empty bands): 35 s on 16 vCPUs (AMD EPYC).", "Together these used 38 vCPU-minutes."]}}